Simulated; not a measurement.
{"formula": "RbVF4", "space_group": "Cmmm", "property": "band gap and magnetic moments under pressure", "method": {"name": "r²SCAN+U (U = 1 eV on V), from cells of slightly less and more volume with the shape and atoms relaxed, at 0 K", "program": "dft", "known_error": "In our tests of r²SCAN on nine mostly stiff crystals without moments, the gap's dE/d ln V was on average 1.0 eV from the measured one and its dE/dP 7 meV per GPa, though a soft crystal's error per GPa can be many times that, and those tests say nothing of a magnet's slopes."}, "notes": ["The remaining notes are on the crystal's structure and ground state.", "In our tests on five chlorides and bromides, the gap in r²SCAN with a U was up to 1.5 eV too narrow. We have tested no fluoride, whose gap may be several eV too narrow.", "r²SCAN+U can choose the wrong magnetic order, or give one to a crystal that really has none.", "With a U, an order of the d orbitals can distort a crystal far more than it really does."], "caution": "Some of these results are doubtful; see the notes after them.", "values": {"gap_slope_with_pressure_meV_per_GPa": -10.0, "gap_slope_with_log_volume_eV": 0.53, "least_direct_gap_slope_with_log_volume_eV": 0.38, "log_moment_slope_with_log_volume": 0.08, "hydrostatic_bulk_modulus_GPa": 53.1}, "structure": {"cell": {"a": 5.5, "b": 5.529, "c": 6.426}, "sites": [["Rb", "2a", 0, 0, 0], ["V", "2c", 0.5, 0, 0.5], ["F", "4f", 0.25, 0.25, 0.5], ["F", "4l", 0, 0.5, 0.2054]], "relaxed_in": "r²SCAN+U (U = 1 eV on V)", "starting_structure": "a calculated one from the Materials Cloud three-dimensional crystals database, as copied in the data set Massive Atomic Diversity"}, "ground_state": {"method": "r²SCAN+U", "program": "dft", "energy_above_hull_meV_per_atom": 28, "band_gap_eV": 1.72, "magnetic_order": "antiferromagnetic"}, "notes_on_the_results": {"notes": ["With 2% less and more volume (steps of 0.02 in ln V), and the shape and atoms relaxed, in the same magnetic order, the pressure changes by +1.12 and −1.00 GPa, which is a bulk modulus of 53.1 GPa. Each 1% of volume changes a by 0.22%, b by 0.24% and c by 0.54%.", "The r²SCAN+U gap changes by −11 meV when squeezed and by +10 meV when stretched, so dE/d ln V is 0.53 eV and dE/dP is −10.0 meV per GPa.", "The least direct gap changes by −8 meV when squeezed and by +7 meV when stretched, so its dE/d ln V is 0.38 eV and its dE/dP is −7.2 meV per GPa.", "The integral of the spin density's size, which is 0.34 μB per atom, changes by −0.16% when squeezed and by +0.16% when stretched, so d ln m/d ln V is 0.08.", "A slope of under 1 eV in the volume is within the method's error, so even its sign is unsure.", "The remaining notes are on the crystal's structure and ground state.", "The crystal's structure is within 0.1 Å of space group P4/mmm.", "The crystal's relaxation began in space group P4/mmm with 6 atoms in the primitive cell, and didn't keep that symmetry.", "The crystal lies 28 meV per atom above another structure of this formula, one built by analogy with a form of RbMnF₄, in space group Pbcm."]}, "run_times": {"this_property": ["r²SCAN+U relaxation in a fixed cell, 6 runs (12 atoms, 200 k-points, spin-polarised): from 10 s (1 step) to 16 s (2 steps) on 16 vCPUs (AMD EPYC), summing to 80 s.", "r²SCAN+U single point with band energies, 3 runs (12 atoms, 200 k-points, bands at 45 k-points, spin-polarised): 11 to 16 s each on 16 vCPUs (AMD EPYC), summing to 38 s.", "Together these used 31 vCPU-minutes."]}}